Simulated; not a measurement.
{"formula": "Ba3Al4O9", "space_group": "P-1", "property": "point defect", "of": {"defect": "K on Ba's site", "site": ["Ba", "2i", 0.3032, 0.2176, 0.4627]}, "method": {"name": "r²SCAN supercell at one k-point, searched from several starting structures in PBEsol, corrected for its size, and set against HSE06's band edges", "program": "VASP 6.6.1, with our DFT code for the band edges and the permittivity, and pydefect 0.10.1 for the correction", "known_error": "Twenty-four acceptors' levels were 0.26 eV from measured ones on average, and mostly too deep, and localised holes were up to 0.8 eV too deep; formation energies were 0.5 eV off for Schottky and Frenkel pairs, nearly all in halides, and a like calculation of neutral oxygen vacancies was 0.8 eV off."}, "notes": ["Charges from +1 to −1 were calculated, in a supercell of 96 atoms whose images lie 12.1 Å apart. There, at one mean-value k-point, away from Γ, VASP relaxed twelve defect structures with PBEsol, and then, with r²SCAN, the best at each charge that the defect held. A relaxation stops, often at its first step in the second functional, once it is predicted to gain under 4 meV more in the first or 8 meV in the second, and that gain is counted. One that runs out of steps may have up to 50 meV left. The size correction (after Kumagai and Oba) uses a static permittivity of 8.7 to 10.1 by axis. Of three sites it is on the one that is lowest at a charge of −1, by 0.17 and 0.21 eV in PBEsol. Its other charges were started only there, and on another site its levels may differ.", "The remaining notes are on the crystal's structure and ground state.", "The gap in r²SCAN is typically 20 to 30% too narrow, by our tests."], "caution": "Some of these results are doubtful; see the notes after them.", "structure": {"cell": {"a": 6.934, "b": 8.154, "c": 9.764, "alpha": 85.05, "beta": 73.61, "gamma": 73.7}, "sites": [["Ba", "2i", 0.0485, 0.0545, 0.1945], ["Ba", "2i", 0.1764, 0.5607, 0.1523], ["Ba", "2i", 0.3032, 0.2176, 0.4627], ["Al", "2i", 0.2607, 0.7221, 0.433], ["Al", "2i", 0.3338, 0.5581, 0.7323], ["Al", "2i", 0.414, 0.1848, 0.8057], ["Al", "2i", 0.4339, 0.8225, 0.9112], ["O", "2i", 0.0386, 0.7902, 0.371], ["O", "2i", 0.2044, 0.6995, 0.6196], ["O", "2i", 0.2317, 0.382, 0.7913], ["O", "2i", 0.2809, 0.0292, 0.8796], ["O", "2i", 0.2953, 0.6813, 0.8825], ["O", "2i", 0.3101, 0.2308, 0.1939], ["O", "2i", 0.3985, 0.5183, 0.3546], ["O", "2i", 0.4162, 0.7982, 0.0947], ["O", "2i", 0.4236, 0.8656, 0.3731]], "relaxed_in": "r²SCAN", "starting_structure": "a guess, made by putting other elements into another crystal's structure, and relaxing or resizing it with learned potentials"}, "values": {"host_band_gap_eV": 5.42, "stable_charges": [0, -1], "further_charges_may_be_stable": true, "transition_levels": [{"charges": "0/-1", "above_valence_band_eV": 1.66, "below_conduction_band_eV": 3.76, "kind": "hole localised at the defect"}], "formation_energy_with_fermi_level_at_valence_band_top_eV": {"0": 1.3, "-1": 2.96}, "formation_energy_with_fermi_level_in_mid_gap_eV": 0.25, "growth_for_these_energies": {"favours_the_defect": "most", "chemical_potentials_from_elements_at_0_K_eV": {"K": -1.95, "Ba": -4.69}, "in_equilibrium_with": ["O₂ gas at 1000 K and 1 bar", "solid BaAl₂O₄ from the Materials Project", "solid KAlO₂ from the Materials Project"]}, "unpaired_electrons": {"0": 1, "-1": 0}, "capture_of_a_carrier": {"charge_before": 0, "captures": "electron", "zero_phonon_line_eV": 3.76, "relaxation_energy_eV": 1.14, "mean_phonon_energy_meV": 57, "huang_rhys_factor": 20.2, "classical_barrier_to_nonradiative_capture_eV": 1.5, "emission_peak_if_radiative_eV": 2.62, "emission_width_at_300_K_eV": 0.67}}, "ground_state": {"method": "r²SCAN", "program": "our DFT code", "energy_above_hull_meV_per_atom": 0, "magnetic_order": "none"}, "notes_on_the_results": {"notes": ["Aligned by the mean electrostatic potential, HSE06's valence-band top lies 0.78 eV below r²SCAN's, and its conduction-band bottom 0.24 eV above r²SCAN's, whose gap is 4.40 eV with the supercell's settings. Unless it is said below, a deep level stays put while those edges move, so its depth changes by that edge's shift.", "At the level (0/−1) the hole is localised on a single O (one with 1 Al, 2 Ba and 1 K neighbours). Its energy is taken from the orbital that it empties, in the distorted cell with that orbital filled, since r²SCAN would spread it out, and moves with the valence-band top from r²SCAN to HSE06. It isn't known whether the defect can turn positive, since no starting structure put a second hole into the first one's distortion.", "At a charge of −1, it has 5 O at 2.58 to 3.00 Å, where Ba had 5 O at 2.48 to 2.89 Å. At a charge of 0 the defect has the localised hole. 82% of its orbital is on one O. The O's bond to Al, of 1.72 Å, lengthens by 0.07 Å, its bond to K, of 2.58 Å, lengthens by 0.07 Å, and its 2 bonds to Ba, of 2.59 to 2.68 Å, lengthen by between 0.14 and 0.28 Å.", "At a charge of 0 the defect can capture an electron from the conduction-band bottom, which frees 3.76 eV. The atoms then move, by 4.3 amu^½ Å in mass-weighted distance, and give 1.14 eV to phonons, so the emission peaks at 2.62 eV. Of that relaxation, 0.36 eV is the correction for the cell's size, mostly for the ions' polarisation beyond it. The motion and its forces are only those within the cell. By the forces that set off that motion, the phonons' mean energy is 57 meV, and so the Huang–Rhys factor is 20. That makes the band 0.60 eV wide at half its height in the cold, and 0.67 eV at 300 K. The two states' parabolas cross 1.5 eV up, which is the classical barrier to capture without light. Any error in HSE06's gap passes into these energies. Stiff modes rule the phonons' mean energy, so the Huang–Rhys factor is a lower bound. The electron is taken from its band's edge, though by this method it first traps itself in this crystal, by perhaps 0.26 eV, which would lower the zero-phonon line by as much. In our tests in GaN, this method's emission peaks were 0.15 to 0.9 eV too low.", "By this method a hole also traps itself in the perfect crystal, by 0.79 eV, so no more than the rest of its depth binds it to the defect.", "With the Fermi level at the valence-band top, the formation energy is 2.46 eV at a charge of +1. By these runs that charge is never stable, and in a larger cell the defect may not keep it.", "O₂ is taken as no richer than at 1000 K and 1 bar, and all else is at 0 K. With the Fermi level less than 2.46 eV below the conduction-band bottom its energy is below zero, so it would form until it had pushed the Fermi level back.", "Only the nearest neighbours are listed, so longer bonds may be left out. HSE06 often makes so wide a gap too narrow, by a few tenths of an eV or, in the widest, by over 2 eV, so levels may lie further from one edge or both than is given, and one just inside the true gap may be missed. The edges' error also passes into the formation energies of charged states, and of those with a shallow or localised carrier."]}, "run_times": {"this_property": ["Our DFT code, r²SCAN single point (32 atoms, 24 k-points): 9 s on 16 vCPUs (AMD EPYC).", "Our DFT code, HSE06 single point with band energies (32 atoms, 12 k-points, bands at 1 k-point): 2.8 min on 16 vCPUs (AMD EPYC).", "Our DFT code, r²SCAN single point with band energies (32 atoms, 48 k-points, bands at 4 k-points): 15 s on 16 vCPUs (AMD EPYC).", "Our DFT code, r²SCAN DFPT Γ-point phonons, permittivity and Born charges with their ground state (32 atoms, 24 k-points, further k-points of its own for the field's response): 89 s on 16 vCPUs (AMD EPYC).", "pydefect, finite-size charge corrections, 20 runs: 2 to 3 s each on 4 vCPUs (AMD EPYC), summing to 52 s.", "Its runs, timed or not, include those on the perfect crystal, and any on an element, but not those behind its hull of competing phases."]}}